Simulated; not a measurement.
{"property": "how strain changes a hop's barrier", "host": "zircon-type ZrSiO4", "formula": "ZrSiO4", "defect": "an interstitial Ta", "symbol": "Ta_i", "method": "Plane-wave PAW DFT, in a supercell of 180 sites with one k-point away from Γ, Gaussian smearing of 0.01 eV and no symmetry, at 0 K and without vibrations, dispersion or spin–orbit coupling. The starts are the lowest form and the highest saddle of the lowest path for long-range travel that a search with elastic bands had found in r²SCAN, without strain and with an older build. r²SCAN relaxed the atoms to 0.005 eV/Å without strain, and to 0.01 at each strain of the series. The saddle, to twice those forces, came from a minimum-mode search that tested its curvature and order once but not its ends, and was mostly followed by relaxations across that mode and our own Newton steps along it. HSE06 and PBEsol each moved the atoms again, without strain. Each method has its own lattice and elastic constants, and its cutoff's middle is 570 eV in r²SCAN, 510 eV in HSE06 and 510 eV in PBEsol. Each relaxed cell was searched for lower electronic states, with an open shell's net spin held. A strained one starts from the unstrained structure and magnetic order, so another form may come lower under strain. Dipoles come from the stress less the perfect supercell's, averaged over the defect's own symmetry. Charged formation energies have Kumagai and Oba's correction, with r²SCAN's static permittivity and its slope in the strain. Their dipoles take the band edge's own slope, in place of the program's estimated offset. A barrier is a plain difference of energies.", "known_error": "This kind missed its check against measurements. The main methods missed five measured migration volumes, all small, by 93% of their mean size on average. Only one was in a host with a gap, germanium, where r²SCAN has the right sign but over twice the size. No saddle's anisotropy was checked. A migration volume can depend on the supercell's size, mostly in oxides and Ge. In r²SCAN a larger supercell changed 13 of 77 migration volumes by over 10% and 0.5 Å³, with a median of 19% among those. Ten of them were among the 32 in oxides, and two among the five in Ge.", "definitions": "Strain and stress are positive in tension. The conventional cell's a lies along x and its b in the plane of x and y, and tensors are listed as xx, yy, zz, yz, xz and xy. The elastic dipole is minus the formation energy's slope in the strain, with the atoms' chemical potentials fixed. The relaxation volume is that energy's slope in the pressure, where 1 Å³ is 6.24 meV/GPa. It's the crystal's change of volume at a fixed number of sites. An atom's listed neighbours are only its nearest, and may leave out bonds that are over about a tenth longer. A charged defect's values depend on where its electrons go, and have the Fermi level tied to the valence band's top unless they name the conduction band. Where a strain splits either edge, dipoles and slopes take its mean. The barrier is the saddle's energy over the lowest form's, which needn't lie beside it, and leaves out the defect's formation. The migration dipole is the saddle's less the mean over the lowest form's orientations, and a positive migration volume means that pressure raises the barrier. Under biaxial strain the crystal is a film on the named plane with a free face, and under uniaxial stress a bar along the named direction with free sides, both by linear elasticity. Slopes are for the printed orientation under each equivalent plane or direction. The series takes at each sign the one that lowers the energy most, as if the defect could turn, and does so for the form and the saddle separately, so it gives the easiest copy of this hop, which needn't be enough for long-range travel. The barrier's slopes hold only while a strain splits the lowest form's orientations by less than kT.", "notes": ["This charge needn't be the stable one at a given Fermi level.", "Without strain, one such path runs only along one line, or any equivalent one, and the search found none as low that spreads further.", "All the methods share a supercell and k-point that needn't have the host's symmetry. Where an unpaired electron has nearly equal orbitals to choose from, that can pick one or turn the dipole.", "At some strains the program doubted the state or energy of the saddle (changed_orbitals)."], "host_crystal": {"space_group": "I4_1/amd", "a_b_c_Å": {"r²SCAN": [6.623, 6.623, 5.988], "HSE06": [6.616, 6.616, 5.966], "PBEsol": [6.616, 6.616, 5.976]}, "volume_per_atom_Å3": {"r²SCAN": 10.94, "HSE06": 10.88, "PBEsol": 10.9}, "bulk_modulus_GPa": {"r²SCAN": 223, "HSE06": 223, "PBEsol": 217}, "elastic_constants_in_r²SCAN_GPa": {"C11": 417, "C12": 66, "C13": 154, "C33": 480, "C44": 110, "C66": 49}, "band_gap_eV": {"r²SCAN": 5.24, "HSE06": 6.49, "PBEsol": 4.7}, "gap_under_pressure_meV_per_GPa": {"r²SCAN": 27.6, "HSE06": 27.5, "PBEsol": 25.8}}, "lowest_form": {"charge": 2, "net_spin_μB": 1, "structure_in_r²SCAN": {"point_group_within_0.04_Å": "2", "in_words": "One Ta lies between the sites, with 6 O at 2.08 to 2.13 Å, 2 Si at 2.64 to 2.65 Å and 2 Zr at 2.73 Å. The host's other largest moves are O by 0.42 Å, O by 0.42 Å, O by 0.38 Å and O by 0.37 Å. The largest moments, in μB, are 0.56 on Ta.", "nearest_atoms_Å": ["Ta 0.00 0.00 0.00", "O 0.43 -1.40 -1.48", "O -0.43 -1.39 1.49", "O 2.07 -0.37 0.26", "O -2.07 -0.38 -0.25", "O 0.46 1.71 -1.17", "O -0.45 1.71 1.18", "Si 1.91 -1.68 -0.73", "Si -1.90 -1.68 0.75", "Zr -1.82 1.87 -0.81", "Zr 1.82 1.86 0.82"]}, "Bader_charges_and_volumes_in_r²SCAN": "Ta +1.91 e and 11.2 Å³; the perfect host's O -1.52 e and 13.3 Å³; the perfect host's Si +3.32 e and 2.8 Å³; the perfect host's Zr +2.77 e and 9.6 Å³", "elastic_dipole_eV": {"r²SCAN": [32.4, 15.2, 16.3, 0.0, -2.9, 0.0], "HSE06": [31.8, 14.6, 17.0, 0.0, -3.0, 0.0], "PBEsol": [29.6, 12.3, 15.4, 0.0, -3.3, 0.0]}, "relaxation_volume_Å3": {"r²SCAN": 16.0, "HSE06": 15.8, "PBEsol": 14.6}, "relaxation_volume_with_the_Fermi_level_at_the_conduction_band_Å3": {"r²SCAN": 24.8, "HSE06": 24.6, "PBEsol": 22.9}}, "saddle": {"charge": 2, "net_spin_μB": 1, "structure_in_r²SCAN": {"point_group_within_0.04_Å": "1", "in_words": "One Ta lies between the sites, with 4 O at 2.03 to 2.10 Å, 2 O at 2.28 to 2.33 Å, 1 Zr at 2.65 Å, 1 Si at 2.69 Å, 1 Si at 2.91 Å and 2 Zr at 2.92 to 2.94 Å. The host's other largest moves are Zr by 0.38 Å and O by 0.34 Å. The largest moments, in μB, are 0.62 on Ta.", "nearest_atoms_Å": ["Ta 0.00 0.00 0.00", "O 1.90 -0.57 0.44", "O -0.60 1.87 -0.55", "O -1.83 -0.51 0.87", "O -0.55 -1.76 -1.00", "O 0.42 1.47 1.70", "O 1.41 0.44 -1.79", "Zr 1.85 1.89 -0.06", "Si -1.92 -1.88 -0.07", "Si 1.71 -1.84 1.47", "Zr -1.83 1.74 1.45", "Zr 1.71 -1.80 -1.58"]}, "Bader_charges_and_volumes_in_r²SCAN": "Ta +1.89 e and 11.7 Å³", "elastic_dipole_eV": {"r²SCAN": [27.5, 26.6, 9.1, -3.1, 4.7, -1.4], "HSE06": [27.4, 26.8, 9.6, -3.1, 4.9, -1.7], "PBEsol": [24.9, 23.9, 9.0, -3.2, 4.8, -1.0]}, "relaxation_volume_Å3": {"r²SCAN": 16.7, "HSE06": 17.0, "PBEsol": 15.6}, "relaxation_volume_with_the_Fermi_level_at_the_conduction_band_Å3": {"r²SCAN": 25.5, "HSE06": 25.8, "PBEsol": 23.9}}, "hop": {"largest_moves_between_its_ends": "Ta by (-0.1, 0.1, -1.5) Å", "barrier_eV": {"r²SCAN": 0.28, "HSE06": 0.3, "PBEsol": 0.27}, "migration_dipole_eV": {"r²SCAN": [3.7, 2.8, -7.2, -3.1, 4.7, -1.4], "HSE06": [4.3, 3.6, -7.3, -3.1, 4.9, -1.7], "PBEsol": [3.9, 2.9, -6.5, -3.2, 4.8, -1.0]}, "migration_volume_Å3": {"r²SCAN": 0.7, "HSE06": 1.2, "PBEsol": 1.0}, "slopes_of_the_barrier": {"meV_per_%_of_biaxial_strain": {"(0 0 1)": {"r²SCAN": -111, "HSE06": -125, "PBEsol": -110}}, "meV_per_%_of_strain_under_uniaxial_stress": {"[1 0 0]": {"r²SCAN": -58, "HSE06": -63, "PBEsol": -57}, "[0 1 0]": {"r²SCAN": -49, "HSE06": -56, "PBEsol": -47}}}, "classical_rates_with_an_assumed_prefactor_of_1e13_per_s": {"at_400_°C": {"log10_of_hops_per_s": {"r²SCAN": 10.9, "HSE06": 10.7, "PBEsol": 11.0}, "factor_at_1_GPa_of_pressure": {"r²SCAN": 0.92, "HSE06": 0.88, "PBEsol": 0.9}, "range_of_the_methods_in_decades": 0.3}}}, "agreement_of_the_methods": "Each of the defect's volumes and slopes has 3 methods. Of the 8 that aren't close to zero, they agree on every sign, and their range is a median 9% of the largest size.", "series_in_r²SCAN": {"hydrostatic_pressure": {"volume_change_%": [-1.5, 0.0, 1.5], "pressure_GPa": [3.48, 0.0, -3.21], "lowest_form": {"mean_distance_from_Ta_to_its_6_nearest_O_Å": [2.108, 2.11, 2.113]}, "saddle": {"mean_distance_from_Ta_to_its_4_nearest_O_Å": [2.063, 2.066, 2.073]}, "barrier_eV": [0.295, 0.28, 0.265]}, "biaxial_strain_on_(0 0 1)": {"strain_%": [-2.0, -1.0, 0.0, 1.0, 2.0], "stress_GPa": [-8.51, -4.05, 0.0, 3.64, 6.89], "volume_change_per_unit_strain": 1.36, "lowest_form": {"mean_distance_from_Ta_to_its_6_nearest_O_Å": [2.101, 2.105, 2.11, 2.115, 2.121]}, "saddle": {"mean_distance_from_Ta_to_its_4_nearest_O_Å": [2.059, 2.061, 2.066, 2.076, 2.087]}, "barrier_eV": [0.487, 0.388, 0.28, 0.166, 0.051]}, "uniaxial_stress_along_[1 0 0]_unless_another_is_named": {"strain_%": [-1.0, 0.0, 1.0], "stress_GPa": [-3.81, 0.0, 3.53], "volume_change_per_unit_strain": 0.65, "lowest_form": {"direction": ["[0 1 0]", null, "[1 0 0]"], "mean_distance_from_Ta_to_its_6_nearest_O_Å": [2.108, 2.11, 2.113]}, "saddle": {"direction": ["[0 1 0]", null, "[1 0 0]"], "mean_distance_from_Ta_to_its_4_nearest_O_Å": [2.065, 2.066, 2.069]}, "barrier_eV": [0.422, 0.28, 0.304]}}, "run_times": ["r²SCAN relaxation and search for lower states of the perfect supercell, in the DFT code (180 atoms): 416 s on 8 vCPUs (AMD EPYC).", "r²SCAN relaxation and search for lower states, in the DFT code (181 atoms): 653 s on 8 vCPUs (AMD EPYC 9755).", "r²SCAN relaxations and searches for lower states under strain of the perfect supercell, in the DFT code, 4 runs (180 atoms): 612 to 976 s each on 8 vCPUs (AMD EPYC).", "r²SCAN relaxations and searches for lower states under strain, in the DFT code (181 atoms): 6,970 s on 8 vCPUs (AMD EPYC 9755).", "r²SCAN saddle search and search for lower states, in the DFT code (181 atoms): 3,361 s on 8 vCPUs (AMD EPYC 9755).", "r²SCAN saddle searches and searches for lower states under strain, in the DFT code (181 atoms): 8,834 s on 8 vCPUs (AMD EPYC 9755).", "HSE06 relaxation and search for lower states of the perfect supercell, in the DFT code (180 atoms): 40 s on one H100.", "HSE06 relaxation and search for lower states, in the DFT code (181 atoms): 56 s on one H100.", "HSE06 saddle search and search for lower states, in the DFT code (181 atoms): 39 s on one H100.", "PBEsol relaxation and search for lower states of the perfect supercell, in the DFT code (180 atoms): 130 s on 8 vCPUs (AMD EPYC).", "PBEsol relaxation and search for lower states, in the DFT code (181 atoms): 433 s on 8 vCPUs (AMD EPYC 9755).", "PBEsol saddle search and search for lower states, in the DFT code (181 atoms): 222 s on 8 vCPUs (AMD EPYC 9755)."]}